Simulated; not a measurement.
{"formula": "KB3O5", "space_group": "P2_1/c", "property": "relaxed structure and ground state", "method": {"name": "HSEsol", "program": "dft", "in_general": "The crystal is relaxed with density functional theory in a plane-wave PAW code, using HSEsol, a hybrid of PBEsol with a quarter of exact exchange at short range, with spin. DFT starts from a learned potential's guess (PET-MAD or PET-OMat) where that lies near the starting structure, and from the starting structure too where the guess goes far. A few collinear magnetic orders are tried wherever a moment survives, and the relaxation keeps the starting symmetry unless such an order lowers it. All this is at 0 K, for perfectly ordered crystals, without zero-point energy, spin–orbit coupling, a Hubbard U or long-range dispersion forces. Here r²SCAN relaxes each crystal first and searches its magnetic orders. HSEsol then relaxes it again on a coarser k-mesh, and its energy is corrected to the usual mesh by the change that r²SCAN shows between the two. In HSE06, where we tested it, that leaves an error of about 2 meV per atom in an insulator, and up to 20 in a metal. Where both functionals give a crystal no moments and a gap of over 0.15 eV, and r²SCAN shows that the coarser mesh displaces its structure, that is corrected in the same way.", "caveats": ["HSEsol keeps HSE06's screening length, which HSE06's authors chose partly by its agreement with 13 solids' measured band gaps, and this crystal may have been among them."]}, "values": {"volume_Å3_per_atom": 11.94, "density_g_per_cm3": 2.34, "formation_energy_eV_per_atom": -2.574, "band_gap_eV": 6.97, "least_direct_gap_eV": 6.97, "magnetic_order": "none"}, "structure": {"cell": {"a": 9.28, "b": 6.626, "c": 21.02, "beta": 94.18}, "sites": [["K", "4e", 0.0687, 0.0332, 0.259], ["K", "4e", 0.2365, 0.6946, 0.5363], ["K", "4e", 0.4043, 0.6827, 0.3833], ["B", "4e", 0.0159, 0.2017, 0.112], ["B", "4e", 0.107, 0.1422, 0.8992], ["B", "4e", 0.1485, 0.0044, 0.4202], ["B", "4e", 0.1997, 0.0747, 0.6668], ["B", "4e", 0.2563, 0.2409, 0.5709], ["B", "4e", 0.3307, 0.2494, 0.9634], ["B", "4e", 0.3532, 0.6981, 0.2161], ["B", "4e", 0.418, 0.0093, 0.2801], ["B", "4e", 0.4868, 0.2098, 0.3723], ["O", "4e", 0.0199, 0.0032, 0.8691], ["O", "4e", 0.0657, 0.1565, 0.3906], ["O", "4e", 0.0802, 0.1937, 0.6688], ["O", "4e", 0.1132, 0.6927, 0.9136], ["O", "4e", 0.1201, 0.1877, 0.0631], ["O", "4e", 0.2201, 0.9224, 0.7086], ["O", "4e", 0.2301, 0.0968, 0.9343], ["O", "4e", 0.2688, 0.0478, 0.4578], ["O", "4e", 0.2978, 0.1168, 0.622], ["O", "4e", 0.3236, 0.8649, 0.2582], ["O", "4e", 0.3596, 0.2078, 0.0312], ["O", "4e", 0.3858, 0.09, 0.3385], ["O", "4e", 0.3931, 0.7278, 0.6545], ["O", "4e", 0.4654, 0.2307, 0.9325], ["O", "4e", 0.4657, 0.5714, 0.2487]], "relaxed_in": "HSEsol", "starting_structure": "one from the Crystallography Open Database (Filatov et al., 2004), in which we moved two misplaced O atoms to complete its borate groups", "before_relaxation": {"space_group": "P2_1/c", "cell": {"a": 9.319, "b": 6.648, "c": 21.094, "beta": 94.38}, "sites": [["K", "4e", 0.0681, 0.0364, 0.2601], ["K", "4e", 0.2305, 0.6987, 0.5378], ["K", "4e", 0.4034, 0.6857, 0.3836], ["B", "4e", 0.0176, 0.2026, 0.112], ["B", "4e", 0.106, 0.1423, 0.9003], ["B", "4e", 0.1471, 0.0038, 0.4208], ["B", "4e", 0.2006, 0.0729, 0.6672], ["B", "4e", 0.255, 0.2394, 0.5708], ["B", "4e", 0.3315, 0.2496, 0.9634], ["B", "4e", 0.3526, 0.7031, 0.2159], ["B", "4e", 0.4161, 0.0157, 0.279], ["B", "4e", 0.4854, 0.2147, 0.3722], ["O", "4e", 0.0178, 0.0047, 0.8698], ["O", "4e", 0.0616, 0.157, 0.3927], ["O", "4e", 0.0824, 0.194, 0.6693], ["O", "4e", 0.1127, 0.6931, 0.9129], ["O", "4e", 0.1206, 0.1919, 0.0627], ["O", "4e", 0.2214, 0.916, 0.7075], ["O", "4e", 0.2298, 0.0962, 0.9343], ["O", "4e", 0.2695, 0.0461, 0.4576], ["O", "4e", 0.2992, 0.1155, 0.6224], ["O", "4e", 0.3292, 0.8743, 0.2507], ["O", "4e", 0.36, 0.2093, 0.0316], ["O", "4e", 0.3835, 0.098, 0.3376], ["O", "4e", 0.3934, 0.7232, 0.6542], ["O", "4e", 0.4656, 0.2299, 0.9328], ["O", "4e", 0.4668, 0.5771, 0.2489]]}}, "notes_on_the_results": {"notes": ["Relaxed KB₃O₅: space group P2_1/c, 108 atoms in the primitive cell, 11.94 Å³ per atom, 2.34 g/cm³", "Neighbours: K1 has 7 O (6 at 2.60 to 2.89 and 1 at 3.30 Å) [2 more O at 3.53 to 3.57 Å]. K2 has 10 O (7 at 2.79 to 2.91 and 3 at 3.35 to 3.45 Å) [1 more O at 3.78 Å]. K3 has 10 O at 2.73 to 3.43 Å [1 more O at 3.76 Å]. B1, B6 and B7 have 4 O at 1.46 to 1.48 Å. B2, B3, B4, B5, B8 and B9 have 3 O at 1.34 to 1.40 Å. O1, O5, O6 and O15 have 2 B at 1.34 to 1.47 Å (122 to 130° apart) and 1 K at 2.77 to 3.02 Å. O2, O12 and O13 have 2 B at 1.35 to 1.46 Å (120 to 123° apart) and 2 K (1 at 2.79 to 2.89 and 1 at 3.30 to 3.44 Å). O3, O4, O7 and O11 have 2 B at 1.35 to 1.48 Å (118 to 134° apart) and 2 K at 2.60 to 2.94 Å. O8 and O9 have 2 B at 1.35 to 1.46 Å (119 to 123° apart) and 2 K at 2.89 to 3.35 Å. O10 has 2 B at 1.35 and 1.46 Å (127° apart) and 2 K at 2.62 and 2.94 Å. O14 has 2 B at 1.35 and 1.46 Å (126° apart) and 2 K at 2.81 and 2.97 Å. The shortest K–B distance is 3.07 Å and K–K 3.56 Å.", "DFT ends in this structure both from the starting structure and from a learned potential's guess. Those two relaxations were in r²SCAN, from whose result HSEsol went on.", "Formation energy: −2.574 eV per atom, from bcc K (space group Im-3m), α-rhombohedral B (space group R-3m) and O₂ molecules.", "Magnetism: no moments.", "r²SCAN had relaxed the crystal to 12.06 Å³ per atom.", "Band gap (HSEsol): 6.97 eV, direct, at Γ. On this structure r²SCAN's gap is 5.89 eV, and direct."]}, "run_times": {"this_calculation": ["The learned potential PET-MAD, first guess at the structure, which DFT may not use (108 atoms): 45 s on 4 vCPUs (AMD EPYC).", "r²SCAN single point, 5 runs (108 atoms): from 12 s (4 k-points) to 80 s (8 k-points, spin-polarised) on 16 vCPUs, summing to 3.2 min.", "r²SCAN relaxation, 2 runs (108 atoms, 5 steps): 27 s (8 k-points) and 60 s (9 k-points) on 16 vCPUs.", "HSEsol relaxation (108 atoms, 4 k-points, 9 steps): 26 min on 32 vCPUs (AMD EPYC).", "r²SCAN single point with band energies, 2 runs (108 atoms, 8 k-points): 27 s (bands at 5 k-points) and 3.3 min (bands at 54 k-points) on 16 vCPUs (AMD EPYC).", "HSEsol single point (108 atoms, 4 k-points): 4.2 min on 32 vCPUs (AMD EPYC).", "Together these used 18 vCPU-hours."]}}